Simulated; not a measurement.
{"formula": "CuI", "space_group": "P6_3mc", "property": "Seebeck coefficient against doping and temperature", "of": {"carriers": "electrons"}, "method": {"name": "Boltzmann equation at a constant relaxation time, on HSE06's bands with spin–orbit coupling, as our own script fitted them to its levels and r²SCAN's", "program": "The DFT code and BoltzTraP2 26.3.1", "known_error": "In our only tests with gaps over 1 eV in r²SCAN, on three oxides and TiCoSb, whose gaps reach 2.2 eV, it fell short of all 14 measured coefficients, typically by a third."}, "notes": ["BoltzTraP2 interpolated the bands from 77 k-points that symmetry leaves distinct, and misses further points near the edges by about 1 meV.", "Each mass is that of one parabolic band with as many electrons and the same conductivity or Seebeck coefficient.", "The values without an axis are for grains of all orientations side by side.", "While one sign of carrier conducts, the coefficient depends on how the relaxation time changes with energy, and not on its length. The second set of values has scattering in proportion to the density of states, which in doped crystals missed measurements by more, nearly always falling short, and sometimes had the wrong sign.", "The highest power factor is sought among the dopings of 10¹⁷ to 10²¹ per cm³ that give the coefficient the carriers' own sign, and leave the Fermi level within 0.5 eV of the gap.", "Doping only moves the Fermi level in the static crystal's bands, which is crude at 10²¹ per cm³. Phonon drag and polarons are left out, and whether the crystal can be so doped or so heated isn't calculated.", "The remaining notes are on the crystal's structure and ground state.", "r²SCAN binds monovalent Cu in halides too weakly against divalent Cu and the metal, by 0.3 to 0.5 eV for each Cu atom in our tests against measurement. So it makes the real CuCl, CuBr and CuI unstable, and halides with less Cu too stable.", "r²SCAN+rVV10 puts Cu's and Ag's filled d levels too high, so such a compound's gap is typically 1 to 2 eV too narrow, and can close.", "With spin–orbit coupling a gap in r²SCAN+rVV10 is usually too narrow, so it needn't be nearer the real one than the gap without."], "caution": "Some of these results are doubtful; see the notes after them.", "values": {"net_doping_per_cm3": [1e+18, 1e+19, 1e+20, 1e+21], "seebeck_coefficient_microvolt_per_K": {"300 K": [-285, -115, -30, null], "600 K": [-375, -188, -59, null], "900 K": [-430, -238, -88, null]}, "seebeck_coefficient_with_scattering_by_density_of_states_microvolt_per_K": {"300 K": [-236, -79, -12, null], "600 K": [-323, -141, -27, null], "900 K": [-374, -185, -42, null]}, "seebeck_coefficient_by_axis_microvolt_per_K": {"a": {"300 K": [-285, -115, -29, null], "600 K": [-375, -188, -58, null], "900 K": [-429, -238, -87, null]}, "c": {"300 K": [-285, -115, -30, null], "600 K": [-376, -189, -60, null], "900 K": [-431, -239, -88, null]}}, "conductivity_over_relaxation_time_1e18_per_ohm_m_s": {"300 K": [0.14, 1.4, 11, null], "600 K": [0.13, 1.3, 11, null], "900 K": [0.13, 1.2, 11, null]}, "conductivity_over_relaxation_time_by_axis_1e18_per_ohm_m_s": {"a": {"300 K": [0.13, 1.3, 10, null], "600 K": [0.13, 1.2, 10, null], "900 K": [0.12, 1.2, 9.9, null]}, "c": {"300 K": [0.16, 1.5, 12, null], "600 K": [0.15, 1.4, 12, null], "900 K": [0.14, 1.4, 12, null]}}, "fermi_level_above_the_conduction_band_bottom_eV": {"300 K": [-0.02, 0.08, 0.35, null], "600 K": [-0.09, 0.05, 0.35, null], "900 K": [-0.19, 0.0, 0.33, null]}, "conductivity_mass_in_electron_masses": {"300 K": [0.2, 0.21, 0.25, null], "600 K": [0.21, 0.22, 0.26, null], "900 K": [0.22, 0.23, 0.27, null]}, "seebeck_mass_in_electron_masses": {"300 K": [0.19, 0.2, 0.21, null], "600 K": [0.2, 0.2, 0.22, null], "900 K": [0.2, 0.21, 0.22, null]}, "highest_power_factor_over_relaxation_time_1e10_W_per_m_K2_s": {"300 K": 1.8, "600 K": 4.9, "900 K": 8.8}, "doping_at_that_power_factor_per_cm3": {"300 K": 8e+18, "600 K": 2e+19, "900 K": 4e+19}, "seebeck_coefficient_at_that_power_factor_microvolt_per_K": {"300 K": -129, "600 K": -135, "900 K": -135}, "gap_of_these_bands_eV": 2.52}, "structure": {"cell": {"a": 4.212, "c": 6.958}, "sites": [["Cu", "2b", "1/3", "2/3", 0], ["I", "2b", "1/3", "2/3", 0.3711]], "relaxed_in": "r²SCAN+rVV10", "starting_structure": "a calculated one from the Materials Project"}, "ground_state": {"method": "r²SCAN+rVV10", "program": "dft", "energy_above_hull_meV_per_atom": 28, "magnetic_order": "none"}, "notes_on_the_results": {"notes": ["The bands are r²SCAN's, corrected by a fit to HSE06's own levels at 41 k-points. Near the edges the fit misses a point that is left out of it by about 3 meV, on average.", "The bands have a gap of 2.52 eV, against a gap of 1.63 eV in r²SCAN with spin–orbit coupling.", "Within 0.3 eV of their bottom, the conduction bands have minima at Γ (one valley).", "A null Seebeck coefficient at one doping is where the Fermi level would lie over 0.5 eV beyond the gap, which wasn't calculated.", "The remaining notes are on the crystal's structure and ground state.", "Another structure of this formula, one from the Materials Project in space group P3m1, lies 14 meV per atom below the crystal."]}, "run_times": {"this_property": ["r²SCAN single point, 2 runs (4 atoms): 5 s (144 k-points) and 8 s (486 k-points) on 4 vCPUs (AMD EPYC).", "r²SCAN single point with band energies, 2 runs (4 atoms, 144 k-points): 7 s (bands at 3 k-points) and 10 s (bands at 64 k-points) on 4 vCPUs (AMD EPYC).", "r²SCAN+SOC single point with band energies, 5 runs (4 atoms, 144 k-points): from 22 s (bands at 13 k-points) to 33 s (bands at 37 k-points) on 4 vCPUs (Intel Xeon), summing to 2.1 min.", "Gaussian-process model of a hybrid's correction to the bands, 3 runs: 1 s each on 4 vCPUs (AMD EPYC), summing to 3 s.", "HSE06+SOC single point with band energies, 2 runs (4 atoms, 75 k-points, light settings): 1.8 min (bands at 18 k-points) and 1.9 min (bands at 13 k-points) on 16 vCPUs (Intel Xeon).", "BoltzTraP2, band interpolation and Boltzmann transport (4 atoms, 14 bands, 77 irreducible k-points): 5 s on 4 vCPUs (AMD EPYC).", "BoltzTraP2, band interpolation and search for valleys (4 atoms, 14 bands, 77 irreducible k-points): 3 s on 4 vCPUs (AMD EPYC).", "Together these used 71 vCPU-minutes."]}}